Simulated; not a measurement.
{"formula": "NbFeNiRu", "space_group": "Pmmm", "property": "Mössbauer parameters", "of": {"nucleus": "99Ru"}, "method": {"name": "r²SCAN", "program": "dft", "known_error": "In our tests its isomer shifts missed 11 measured ones by 0.06 mm/s on average, of a range of 1.9."}, "notes": ["The parameters are for atoms at rest. Velocities are for the γ ray of 89.4 keV. The coupling is eQVzz, for the excited level's tabulated quadrupole moment Q of +231 mb (Stone, IAEA, INDC(NDS)-0833, 2021).", "The hyperfine field rests on the calculated magnetic order, leaves out its orbital and dipolar parts, which can be as large, and isn't given as a value. In our tests on two oxides, with parallel spins, it was 0.9 and 2.9 times the measured one.", "The isomer shift is against Ru metal, from the density at the nucleus by a straight line that is fitted to the measured shifts of 11 sites. Four of those are complex ions, which we calculated in salts of our own choice. We haven't compared this nucleus's calculated couplings with measured ones.", "The gradients are those of the magnetic state, whose order, uneven filling of the orbitals or slight distortion can give a site a gradient or an asymmetry that the structure's symmetry forbids.", "The remaining notes are on the crystal's structure and ground state.", "r²SCAN puts the magnetic metals Cr, Fe and Co too low in energy beside many of their compounds, so one that has been made can seem unstable, most of all where that element is among its competing phases.", "r²SCAN can give a metal moments that are too large, or that the real one lacks, and can choose the wrong order."], "structure": {"cell": {"a": 3.628, "b": 3.763, "c": 3.912}, "sites": [["Nb", "1a", 0, 0, 0], ["Fe", "1g", 0, 0.5, 0.5], ["Ni", "1d", 0.5, 0, 0.5], ["Ru", "1f", 0.5, 0.5, 0]], "relaxed_in": "r²SCAN", "starting_structure": "a calculated one from the Alexandria database"}, "values": {"sites": {"Ru": {"isomer_shift_mm_per_s": 0.03, "quadrupole_coupling_mm_per_s": -0.47, "Vzz_1e21_V_per_m2": -6.11, "asymmetry": 0.17, "Vzz_axis": "along c", "contact_hyperfine_field_T": null}}}, "ground_state": {"method": "r²SCAN", "program": "dft", "energy_above_hull_meV_per_atom": 70, "magnetic_order": "ferromagnetic"}, "notes_on_the_results": {"notes": ["At Ru the calculation gives a contact hyperfine field of −29.5 T, counted as positive along the crystal's net spin moment.", "By Löwdin's projections, Ru's d orbitals hold 7.46 electrons, and dxy + dx²−y² − (dxz + dyz)/2 − dz² is 0.00, with z along the axis of Vzz. These counts move charge from anions to cations, so they compare only between sites with like neighbours, and to about 0.03 electron. A positive imbalance makes Vzz more positive, but uneven p orbitals, which aren't counted, often outweigh it."]}, "run_times": {"this_property": ["r²SCAN single point with electric field gradients, 2 runs (4 atoms, spin-polarised): 77 s (7,200 k-points) and 2.7 min (18,480 k-points) on 16 vCPUs (AMD EPYC).", "r²SCAN single point (4 atoms, 3,744 k-points, spin-polarised): 46 s on 16 vCPUs (AMD EPYC).", "Together these used 76 vCPU-minutes."]}}